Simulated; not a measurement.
{"formula": "La5MgTe8", "space_group": "I-4", "property": "electric field gradients and quadrupole couplings", "method": {"name": "r²SCAN+rVV10", "program": "dft", "known_error": "In our tests on 74 crystals, 83 quadrupole couplings of various elements lay typically 10% from the measured ones, and within 25% four times in five, though small ones can be far off."}, "notes": ["The gradients are for atoms at rest. Vzz is the tensor's principal value of largest size. A coupling is the size of eQVzz/h, for the isotope's tabulated quadrupole moment Q (Stone, IAEA, INDC(NDS)-0833, 2021). A site's number counts its element's sites in the structure's order.", "Spin–orbit coupling is left out, which can move the gradients at and beside Te. In our tests it moved some heavy elements' by next to nothing, and Bi's in Bi₂Se₃ by over half."], "caution": "Some of these results are doubtful; see the notes after them.", "values": {"sites": {"La1": {"Vzz_1e21_V_per_m2": 6.33, "asymmetry": 0.0, "Vzz_axis": "along c", "isotope": "139La", "quadrupole_coupling_size_MHz": 31.5, "highest_NQR_line_MHz": 6.76}, "La2": {"Vzz_1e21_V_per_m2": 5.98, "asymmetry": 0.2, "Vzz_axis": "at right angles to c", "isotope": "139La", "quadrupole_coupling_size_MHz": 29.8, "highest_NQR_line_MHz": 6.36}, "Mg": {"Vzz_1e21_V_per_m2": 1.77, "asymmetry": 0.0, "isotope": "25Mg", "quadrupole_coupling_size_MHz": 8.51, "highest_NQR_line_MHz": 2.55}, "Te1": {"Vzz_1e21_V_per_m2": -9.34, "asymmetry": 0.92}, "Te2": {"Vzz_1e21_V_per_m2": -3.67, "asymmetry": 0.4}}}, "structure": {"cell": {"a": 9.532, "c": 9.822}, "sites": [["La", "2a", 0, 0, 0], ["La", "8g", 0.1258, 0.2522, 0.6159], ["Mg", "2c", 0, 0.5, 0.25], ["Te", "8g", 0.0635, 0.1924, 0.2918], ["Te", "8g", 0.0803, 0.3212, 0.937]], "relaxed_in": "r²SCAN+rVV10", "starting_structure": "a calculated one from the Alexandria database"}, "ground_state": {"method": "r²SCAN+rVV10", "program": "dft", "energy_above_hull_meV_per_atom": 47, "magnetic_order": "none"}, "notes_on_the_results": {"notes": ["At Mg, Te1 and Te2, a coarser mesh of k-points may change the gradient by up to a quarter, or by 0.04 × 10²¹ V/m² where it is small.", "Where the asymmetry is near 1, Vzz's sign and axis say little.", "The remaining notes are on the crystal's structure and ground state.", "The ground state's Fermi level lies about 0.4 eV above a gap of about 1.3 eV, with 1 electron between them for every 14 atoms."]}, "run_times": {"this_property": ["r²SCAN+rVV10 single point with electric field gradients, 2 runs (14 atoms): 15 s (192 k-points) and 26 s (500 k-points) on 16 vCPUs (AMD EPYC)."]}}